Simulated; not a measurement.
{"formula": "Rh2TiGe", "space_group": "I4/mmm", "property": "Bader charges", "method": {"name": "r²SCAN, with Bader's analysis of the density", "program": "our DFT code", "known_error": "In our tests on over 100 crystals, our DFT code's and VASP's mean charges of an element differed by 0.01 e in the median, and by about 0.3 e at most, in perchlorates, where our DFT code's match a calculation with all the electrons."}, "notes": ["A Bader charge is not an oxidation state: in a salt it's usually smaller, and in an alloy it also counts how the atoms share the space.", "Our own script averages the atoms' charges, and gives any maximum of the density on a bond between two like atoms of a non-metal or metalloid to those atoms.", "Electrons between the atoms, as in an electride, count as an atom's unless the density has a maximum there."], "values": {"mean_charges_e": {"Rh": -0.75, "Ti": 1.49, "Ge": 0.0}, "mean_basin_volumes_Å3": {"Rh": 16.6, "Ti": 9.1, "Ge": 14.1}}, "structure": {"cell": {"a": 3.959, "c": 7.185}, "sites": [["Rh", "4d", 0, 0.5, 0.25], ["Ti", "2a", 0, 0, 0], ["Ge", "2b", 0, 0, 0.5]], "relaxed_in": "r²SCAN", "starting_structure": "a calculated one from the Open Quantum Materials Database"}, "ground_state": {"method": "r²SCAN", "program": "our DFT code", "energy_above_hull_meV_per_atom": 0, "magnetic_order": "none"}, "run_times": {"this_property": ["Our DFT code, r²SCAN single point with Bader charges (4 atoms, 3,888 k-points): 23 s on 4 vCPUs (AMD EPYC)."]}}